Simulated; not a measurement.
{"formula": "NaCa2AcO4", "space_group": "I4/mmm", "property": "band gap", "method": {"name": "HSE06, without phonons or spin–orbit coupling, but for the values that name the coupling", "program": "dft", "known_error": "In our tests on crystals other than halides to which it gave 4 to 6 eV, HSE06 missed 14 measured band gaps by 0.4 eV on average, nearly always too narrow, and 28 edges of absorption by as much, either way."}, "notes": ["The change that spin–orbit coupling makes to the gap is from HSE06 made self-consistent with it.", "Coordinates of k are in the reciprocal axes of the conventional cell."], "structure": {"cell": {"a": 4.944, "c": 10.078}, "sites": [["Na", "2a", 0, 0, 0], ["Ca", "4d", 0, 0.5, 0.25], ["Ac", "2b", 0, 0, 0.5], ["O", "4c", 0, 0.5, 0], ["O", "4e", 0, 0, 0.252]], "relaxed_in": "r²SCAN", "starting_structure": "a calculated one from the Alexandria database"}, "values": {"band_gap_eV": 4.41, "gap_type": "indirect", "valence_top_at": "Γ", "conduction_bottom_at": "zone-boundary point k = (0, 0, 1)", "least_direct_gap_eV": 4.44, "least_direct_gap_at": "zone-boundary point k = (0, 0, 1)", "band_gap_with_spin_orbit_eV": 3.94, "least_direct_gap_with_spin_orbit_eV": 3.98}, "ground_state": {"method": "r²SCAN", "program": "dft", "energy_above_hull_meV_per_atom": 73, "band_gap_eV": 3.37, "band_gap_with_spin_orbit_eV": 2.94, "magnetic_order": "none"}, "run_times": {"this_property": ["HSE06 single point with band energies (8 atoms, 75 k-points, bands at 2 k-points): 19 s on 16 vCPUs (Intel Xeon).", "HSE06 single point (8 atoms, 32 k-points): 10 s on 16 vCPUs (Intel Xeon).", "HSE06+SOC single point (8 atoms, 32 k-points): 1.8 min on 16 vCPUs (Intel Xeon).", "Together these used 36 vCPU-minutes."]}}